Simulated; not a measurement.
{"formula": "CuC2O2N2H10Cl2", "space_group": "P-1", "property": "lattice thermal conductivity", "of": {"temperature_K": 600}, "method": {"name": "the phonons' Boltzmann equation with three-phonon, four-phonon and isotope scattering but none by spins, and wave-like tunnelling between branches, on forces from r²SCAN+rVV10", "program": "The DFT code, phono3py 4.13 and FourPhonon 1.3, with our own scripts for the force constants", "known_error": "In our tests near 300 K, some in PBEsol, crystals that were too anharmonic for this method or had imaginary modes came out at 0.3 to 4 times the measured value."}, "notes": ["The forces are those of the antiferromagnetic state that was calculated, at 0 K. Heat that the spins carry is left out, and so is their scattering of phonons. That scattering would lower the lattice's part, above all where the spins are disordered. In our test at 300 K, MnF₂, MnO and MnTe, and NiO and Fe₂O₃ with a U, came out at 0.7 to 1.4 times their measured conductivities, but Cr₂O₃ at 3.4 times.", "Wavevectors q are in the reciprocal axes of the conventional cell.", "The remaining notes are on the crystal's structure and ground state.", "Without a U, the gap in r²SCAN+rVV10 of a compound with moments on an open d shell can be several times too narrow.", "r²SCAN+rVV10 can choose the wrong magnetic order, or give one to a crystal that really has none."], "caution": "Some of these results are doubtful; see the notes after them.", "structure": {"cell": {"a": 3.737, "b": 5.561, "c": 8.627, "alpha": 99.93, "beta": 98.71, "gamma": 90.98}, "sites": [["N", "2i", 0.0082, 0.1938, 0.8265], ["H", "2i", 0.0156, 0.6238, 0.1314], ["H", "2i", 0.1035, 0.2311, 0.5422], ["H", "2i", 0.1828, 0.5333, 0.3853], ["H", "2i", 0.2594, 0.1741, 0.7922], ["H", "2i", 0.3655, 0.7871, 0.537], ["Cu", "1a", 0, 0, 0], ["C", "2i", 0.1669, 0.7284, 0.4301], ["O", "2i", 0.2524, 0.8676, 0.3142], ["Cl", "2i", 0.4593, 0.2768, 0.1359]], "relaxed_in": "r²SCAN+rVV10", "starting_structure": "a measured one from the Crystallography Open Database"}, "values": {"conductivity_W_per_m_K": null}, "ground_state": {"method": "r²SCAN+rVV10", "program": "dft", "energy_above_hull_meV_per_atom": 370, "magnetic_order": "antiferromagnetic"}, "notes_on_the_results": {"notes": ["The conductivity isn't settled, since the calculation gives its phonons a mean width of 73.4% of their frequencies, counting none as over 100%, which is too wide for the method, whose limit is 8%. That width may be the method's error, since the crystal has stiff bonds, with phonons up to 3393 cm⁻¹, and where such bonds swing, as in a molecular ion, this method can overstate four-phonon scattering. Without four-phonon scattering, whose calculated rates are unsure once they are so high, the mean width would be 7.3%. The fitted force constants give no imaginary phonon.", "Much of the heat would pass by tunnelling between modes, which this method overestimates in a crystal of weakly bound layers, chains or molecules. The solution itself came to 3.80 W/(m K), as a mean over directions. That and the figures below may be far off, and count as no values. In our tests, crystals that were too anharmonic mostly came out at 0.4 to 0.9 times their measured conductivities, but CuI at 4 times. The force constants were fitted to the forces in 70 randomly displaced supercells, with Born charges found by perturbation theory with PBEsol+U, on the crystal as relaxed in that, with a U of 7 eV on Cu.", "By direction, the solution came to 4.54 W/(m K) along a, 4.01 along b and 2.48 along c, and its principal values are 1.88, 4.02 and 5.50. The lowest lies 25° from c. The lowest isn't settled, since much of it is tunnelling between modes, which this method overestimates across weakly bound layers or chains. The middle principal value, 4.02, may be too high, since 98% of it is tunnelling between modes, which this method overestimates across weakly bound chains or molecules.", "The heat capacity is 2.83 MJ/(m³ K). In displacements as large as classical thermal motion's, the cubic forces are 20% of the harmonic ones. The strongest bonds set that figure, which says little of a loosely held atom. Over all the modes, most of which carry little heat, the phonons' widths are on average 73.4% of their frequencies, and would be 7.3% without four-phonon scattering. Four-phonon collisions make 78% of the scattering of those that carry the heat.", "Half of the heat is carried by phonons below 37 cm⁻¹, and nine tenths below 76, in a spectrum that reaches 3393 and whose widest gap runs from 1610 to 3015. Half is carried by free paths of over 1.3 nm, in modes that hold 0.26% of the heat capacity. Half is carried by phonons that are faster than 2.5 km/s, and half by those that live longer than 0.49 ps. These medians follow whichever modes still carry the heat, so more scattering can raise them.", "By frequency, in steps of 20 cm⁻¹ from zero, the shares of the heat are 12, 42, 27, 10, 3 and 2%, with 4% above 120. By branch, counted from the lowest at each wavevector, the first 6 carry 25, 36, 28, 2, 2 and 1%, and the other 51 together 4%.", "These are the 8 modes with the largest shares of the heat on this mesh of 385 wavevectors, each with its number of equivalent wavevectors, its frequency, speed and lifetime, and their joint share: branch 2 at q = (1/11, 0, 0), ×2, 19 cm⁻¹, 2.5 km/s, 3.0 ps, 6.4%; branch 3 at q = (0, 1/7, 0), ×2, 34 cm⁻¹, 4.0 km/s, 1.0 ps, 6.0%; branch 2 at q = (0, 0, 1/5), ×2, 24 cm⁻¹, 3.0 km/s, 2.1 ps, 5.8%; branch 1 at q = (0, 0, 1/5), ×2, 15 cm⁻¹, 1.9 km/s, 3.7 ps, 4.6%; branch 2 at q = (1/11, −1/7, 0), ×2, 30 cm⁻¹, 4.1 km/s, 0.85 ps, 4.5%; branch 3 at q = (1/11, 1/7, 0), ×2, 47 cm⁻¹, 3.5 km/s, 0.90 ps, 3.3%; branch 3 at q = (0, 1/7, −1/5), ×2, 54 cm⁻¹, 3.8 km/s, 0.59 ps, 2.8%; branch 3 at q = (0, 0, 1/5), ×2, 36 cm⁻¹, 4.3 km/s, 0.44 ps, 2.6%. The modes nearest Γ also stand for the longer waves that the mesh misses, so their shares, and those of the lowest frequencies, depend on the mesh. The four-phonon rates are sampled at random, so the lifetime and share of a mode that is scattered mostly that way can be far off.", "It would be 13% higher without four-phonon scattering, the same with one isotope of each element, and the same by relaxation times. Tunnelling between modes gives 98% of it, or 3.7 W/(m K), which is left out of the shares of the heat above. In grains of 100 nm, whose walls scatter every phonon, it is 3.80 W/(m K), or 100% as much. That includes 3.7 W/(m K) of tunnelling, which was calculated again with the walls' scattering added to the modes' widths. Of the heat in those grains, tunnelling aside, half is carried below 38 cm⁻¹ and nine tenths below 77, and the lowest three branches carry 90%. Tunnelling isn't calculated again for the mean values without four-phonon scattering and with one isotope of each element, but is held at 3.7 W/(m K).", "By the fitted force constants, the lowest optical mode at Γ is 88 cm⁻¹, with 63% of its kinetic energy on Cu, 14% on Cl and 13% on C; and the lowest mode of the waves that double the cell, at q = (0, 0, 1/2), is 33 cm⁻¹, moving the atoms mostly along a, with 40% of its kinetic energy on Cu, 35% on Cl and 12% on N. Under 40 cm⁻¹ the fit can be off by tens of cm⁻¹, and can hide a weak instability. A mode can be low because its atoms are heavy, so these shares needn't show which atom is held most loosely.", "At 600 K its phonons are strongly damped. Heat then also shifts their frequencies, which is left out, and can change the value by a third or more. The widths and the four-phonon share may be too high, and the conductivity too low, since the crystal has stiff bonds, with phonons up to 3393 cm⁻¹, and where such bonds swing, as in a molecular ion, this method can overstate four-phonon scattering. Hydrogen's zero-point motion is large, and its effect on the force constants is left out. In our test, r²SCAN gave LiH 1.5 times its measured conductivity, and NaH 3 times a pressed pellet's.", "A separate calculation of its harmonic spectrum, by frozen waves, found no imaginary mode at its own wavevectors."]}, "run_times": {"this_property": ["Drawing of randomly displaced supercells: 4 s on 4 vCPUs (AMD EPYC).", "r²SCAN+rVV10 single point, 74 runs (spin-polarised): from 17 s (114 atoms, 5 k-points) to 86 s (190 atoms, 12 k-points) on 16 vCPUs (AMD EPYC), summing to 42 min.", "PBEsol+U single point, 2 runs (38 atoms, 36 k-points, spin-polarised): 9 to 10 s each on 16 vCPUs (AMD EPYC).", "PBEsol+U search for the lowest filling of the orbitals (38 atoms, 12 k-points, spin-polarised, light settings): 22 s on 4 vCPUs (AMD EPYC).", "PBEsol+U relaxation, 3 runs (38 atoms, spin-polarised): from 13 s (32 k-points, 2 steps) to 41 s (36 k-points, 15 steps) on 16 vCPUs (AMD EPYC), summing to 74 s.", "PBEsol+U single point with band energies, 2 runs (38 atoms, 108 k-points, spin-polarised): 28 s (bands at 114 k-points) and 28 s (bands at 51 k-points) on 16 vCPUs (AMD EPYC).", "PBEsol+U DFPT permittivity and Born charges with their ground state (38 atoms, 48 k-points, further k-points of its own for the field's response, spin-polarised): 41 s on 16 vCPUs (AMD EPYC).", "phono3py and FourPhonon, phonon Boltzmann transport with three-phonon scattering and randomly sampled four-phonon processes, after a fit of force constants to given forces (19 atoms, 385 three-phonon q-points): 15 min on 16 vCPUs (AMD EPYC).", "Together these used 16 vCPU-hours."]}}